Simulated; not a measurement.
{"series": "Adsorption of the hydrogen halides on bare monoclinic HfO₂(-111), beyond DFT", "what_changes": "the halogen", "about": "These values are gathered from the members' own records, and the series may have further members that aren't given here. A pair of members is compared in the methods that have both. The methods disagree on it if two put it in opposite orders, each by more than any stated margin, and it's otherwise too close to tell if one is within that margin. Signs are counted likewise. A percentage is null where the mean size is within the margin. Agreement between methods doesn't show that they're right.", "quantities": [{"quantity": "adsorption energy, in eV", "methods_and_checks": ["Plane-wave PAW DFT, with one adsorbate in a periodic slab's cell. A learned potential proposed the poses, r²SCAN+rVV10 relaxed the best, and the other functionals took its lowest structure, which they relaxed again on metals and left as it was elsewhere, so another form may be lower in them. Each value is for the lowest structure found in which the adsorbate stays whole, counted from the clean slab and the free adsorbate, and is negative for binding. A member that reacted in every start, or in effect in its lowest structure, is missing. Reactions weren't searched for and no barrier was calculated, so a member with no remark on a lower product may be only metastable too. Members can also differ in their cell, as each one's coverage shows, and unlike surfaces in their slab's thickness and in how fully they're ended. The methods beyond DFT are single points on r²SCAN+rVV10's structures. The RPA takes the whole slab and PBEsol's orbitals, and rSE adds renormalised single excitations. A CCSD(T)-corrected value is RPA+rSE's on the slab, or failing that r²SCAN+rVV10's, plus CCSD(T)'s difference from it on a capped cluster."], "members": [{"member": "HF", "note": "0.8 per nm²; F bonded to the surface's Hf at 2.44 Å, hydrogen-bonded; the search also met a lower product of a reaction, at -2.23 eV in r²SCAN+rVV10; in r²SCAN+rVV10 its class is unchecked against measurements; in RPA+rSE its class is unchecked against measurements; a value beyond DFT has a doubt", "RPA+rSE": -0.33, "RPA": -0.17, "r²SCAN+rVV10": -0.4, "rev-vdW-DF2": -0.26, "RPBE-D3": -0.13, "HSE06-D3": -0.28, "ωB97M-V": -0.29}, {"member": "HBr", "note": "0.8 per nm²; Br bonded to the surface's Hf at 3.05 Å; the search also met a lower product of a reaction, at -2.30 eV in r²SCAN+rVV10; in r²SCAN+rVV10 its class is unchecked against measurements; in RPA+rSE its class is unchecked against measurements", "RPA+rSE": -0.51, "RPA": -0.4, "r²SCAN+rVV10": -0.5, "rev-vdW-DF2": -0.41, "RPBE-D3": -0.36, "HSE06-D3": -0.53, "ωB97M-V": -0.51}], "agreement": {"margin": 0.05, "all methods": {"on_each_member's_sign": {"agree": 2, "disagree": 0}, "on_each_pair's_order": {"agree": 1, "disagree": 0}}, "RPA against RPA+rSE": {"on_each_member's_sign": {"agree": 2, "disagree": 0}, "on_each_pair's_order": {"agree": 1, "disagree": 0}, "mean_difference": 0.135, "mean_absolute_difference_as_percent_of_the_mean_size": 32.1, "mean_absolute_difference_in_changes_between_members_as_percent_of_their_mean_size": 27.8}, "r²SCAN+rVV10 against RPA+rSE": {"on_each_member's_sign": {"agree": 2, "disagree": 0}, "on_each_pair's_order": {"agree": 1, "disagree": 0}, "mean_difference": -0.03, "mean_absolute_difference_as_percent_of_the_mean_size": 9.5, "mean_absolute_difference_in_changes_between_members_as_percent_of_their_mean_size": 44.4}, "rev-vdW-DF2 against RPA+rSE": {"on_each_member's_sign": {"agree": 2, "disagree": 0}, "on_each_pair's_order": {"agree": 1, "disagree": 0}, "mean_difference": 0.085, "mean_absolute_difference_as_percent_of_the_mean_size": 20.2, "mean_absolute_difference_in_changes_between_members_as_percent_of_their_mean_size": 16.7}, "RPBE-D3 against RPA+rSE": {"on_each_member's_sign": {"agree": 2, "disagree": 0}, "on_each_pair's_order": {"agree": 1, "disagree": 0}, "mean_difference": 0.175, "mean_absolute_difference_as_percent_of_the_mean_size": 41.7, "mean_absolute_difference_in_changes_between_members_as_percent_of_their_mean_size": 27.8}, "HSE06-D3 against RPA+rSE": {"on_each_member's_sign": {"agree": 2, "disagree": 0}, "on_each_pair's_order": {"agree": 1, "disagree": 0}, "mean_difference": 0.015, "mean_absolute_difference_as_percent_of_the_mean_size": 8.3, "mean_absolute_difference_in_changes_between_members_as_percent_of_their_mean_size": 38.9}, "ωB97M-V against RPA+rSE": {"on_each_member's_sign": {"agree": 2, "disagree": 0}, "on_each_pair's_order": {"agree": 1, "disagree": 0}, "mean_difference": 0.02, "mean_absolute_difference_as_percent_of_the_mean_size": 4.8, "mean_absolute_difference_in_changes_between_members_as_percent_of_their_mean_size": 22.2}}}]}